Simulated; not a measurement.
{"formula": "TiFe2Pt", "space_group": "P4/mmm", "property": "relaxed structure and formation energy", "method": {"name": "r²SCAN", "program": "dft", "known_error": "On magnetic metals in our tests, it missed measured formation enthalpies by 0.08 eV per atom and volumes by 2% on average. Its competing phases and elements may have used any of our builds. Put on one zero, their energies agreed within 0.13 meV per atom in nine of ten, but about one magnetic run in fifty ended in another state."}, "notes": ["A learned potential took the relaxation's first steps, and DFT finished it. No distortion of lower symmetry was looked for, except any that an order of spins or orbitals brings, so the crystal may be unstable against one.", "The values with spin–orbit coupling rest on a further run, with no atom moved and the spins started along c. All the others leave it out.", "The hull is built from a list of measured and predicted phases of these elements, in the same method. Most of those were relaxed by a learned potential and then loosely by DFT, which in a few left the potential's cell as it was.", "In our tests the cohesive energies of 22 transition metals missed by 0.4 eV per atom on average, and a compound carries its elements' errors in proportion.", "The states at the Fermi level are averaged over about 0.1 eV.", "The formation energy is relative to ω-Ti (lower in r²SCAN than its usual form), ferromagnetic bcc Fe and fcc Pt.", "Our list of phases has no other structure of this formula, so none was compared.", "r²SCAN puts the magnetic metals Cr, Fe and Co too low in energy beside many of their compounds, so one that has been made can seem unstable, most of all where that element is among its competing phases. In our tests, the formation energies of CoSb, Co₂P, Zr₂Co, HfCo₂, FeGe, FeSi and Cr₃Si lay about 0.1 to 0.2 eV per atom above measured ones, but those of Pt's alloys with Cr or Fe (CrPt₃, FePt, FePt₃ and Fe₃Pt) lay about as far below.", "r²SCAN can give a metal moments that are too large, or that the real one lacks, and can choose the wrong order."], "values": {"formation_energy_eV_per_atom": -0.423, "energy_above_hull_meV_per_atom": 80, "cohesive_energy_eV_per_atom": 5.35, "band_gap_eV": 0.0, "states_at_fermi_level_per_eV_per_atom": 0.66, "unenhanced_sommerfeld_coefficient_mJ_per_K2_per_mol_of_atoms": 1.57, "density_g_per_cm3": 10.86, "volume_Å3_per_atom": 13.55, "magnetic_order": "ferrimagnetic", "kind_of_order_is_decided_in_this_method": true, "net_moment_μB_per_formula_unit": 3.84, "formation_energy_with_spin_orbit_eV_per_atom": -0.421, "band_gap_with_spin_orbit_eV": 0.0, "states_at_fermi_level_with_spin_orbit_per_eV_per_atom": 0.68, "dimensions_of_bonding": 3, "is_polar": false, "nearest_neighbours_Å": {"Fe–Pt": 2.67, "Ti–Fe": 2.67}, "neighbours": {"Ti": "8 Fe at 2.67 Å and 4 Pt at 2.68 Å [cuboctahedron]", "Fe": "4 Ti at 2.67 Å, 4 Pt at 2.67 Å and 4 Fe at 2.68 Å [cuboctahedron]", "Pt": "8 Fe at 2.67 Å and 4 Ti at 2.68 Å [cuboctahedron]"}, "shortest_distances_of_other_pairs_Å": {"Ti–Ti": 3.77, "Pt–Pt": 3.77}, "lowest_mixture_of_other_formulas": [{"formula": "TiPt", "space_group": "P2_1/m", "share_of_atoms": 0.5, "formation_energy_eV_per_atom": -1.005, "structure_is_by_analogy": true}, {"formula": "Fe", "share_of_atoms": 0.5}], "energy_above_that_mixture_meV_per_atom": 80}, "structure": {"cell": {"a": 3.794, "c": 3.767}, "sites": [["Ti", "1a", 0, 0, 0], ["Fe", "2e", 0, 0.5, 0.5], ["Pt", "1c", 0.5, 0.5, 0]], "relaxed_in": "r²SCAN", "before_relaxation": {"source": "a calculated one from the Alexandria database", "space_group": "P4/mmm", "cell": {"a": 3.766, "c": 3.815}, "sites": [["Ti", "1a", 0, 0, 0], ["Fe", "2e", 0, 0.5, 0.5], ["Pt", "1c", 0.5, 0.5, 0]]}}, "run_times": {"relaxation_and_ground_state": ["The learned potential PET-OMat, first guess at the structure, which DFT may not use (4 atoms): 10 s on 4 vCPUs (AMD EPYC).", "r²SCAN single point (4 atoms, 180 k-points, spin-polarised): 9 s on 4 vCPUs (AMD EPYC).", "r²SCAN relaxation (4 atoms, 686 k-points, spin-polarised, 7 steps): 18 s on 4 vCPUs (AMD EPYC).", "r²SCAN relaxation, 2 runs (spin-polarised): 16 s (4 atoms, 3,920 k-points, 4 steps) and 16 s (8 atoms, 350 k-points, 6 steps) on 16 vCPUs (AMD EPYC).", "r²SCAN single point, 7 runs (light settings): from 7 s (4 atoms, 864 k-points) to 29 s (8 atoms, 432 k-points, spin-polarised) on 4 vCPUs (AMD EPYC), summing to 1.8 min.", "r²SCAN single point, 2 runs (8 atoms, spin-polarised): 11 s (432 k-points, light settings) and 12 s (784 k-points) on 16 vCPUs (AMD EPYC).", "r²SCAN single point with band energies (4 atoms, 3,920 k-points, bands at 322 k-points, spin-polarised): 14 s on 16 vCPUs (AMD EPYC).", "r²SCAN single point with density of states (4 atoms, 2,662 k-points, spin-polarised): 23 s on 4 vCPUs (AMD EPYC).", "r²SCAN+SOC single point with density of states (4 atoms, 2,662 k-points): 18 s on 16 vCPUs (AMD EPYC).", "Together these used 34 vCPU-minutes."]}}